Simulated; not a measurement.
{"formula": "Pt2CuIn", "space_group": "P4/mmm", "property": "phonon spectrum", "method": {"name": "harmonic phonons by finite displacements in r²SCAN", "program": "The DFT code for the forces and phonopy 4.13 for the interpolation, with our own scripts for the force constants and sums", "known_error": "In our tests on crystals that r²SCAN makes metals without moments, the entropy at 298 K was typically 2% from the measured one and at worst 13% too low (13 crystals), the highest optical frequency at Γ, without any longitudinal shift, typically 4% and at worst 14% (14), and the zone's boundary wasn't tested."}, "notes": ["The force constants are from frozen waves at 7 distinct wavevectors, on a superlattice that is at least 11 Å across.", "The electrons are smeared by 0.15 eV, which weakens any anomaly that comes from the Fermi surface.", "The sums over the modes are given whether or not the crystal survives to each temperature, and leave out anharmonicity, thermal expansion and the electrons' part.", "The k-points can move a metal's low modes far: in our tests a denser mesh raised one by half in one metal, and made a large imaginary one real in another.", "An instability that the Fermi surface causes between the calculated wavevectors could be missed, as could a weak one to a uniform strain.", "The Debye temperature is that of a Debye spectrum with the same mean frequency, and can lie far from the usual one, which rests on the sound waves.", "The dispersion's lines are in the reciprocal axes of the conventional cell, and run from Γ up to the wave that doubles the primitive cell. A point with * is interpolated, which is least sure for the lowest branches, and can make a real mode imaginary.", "The values leave out spin–orbit coupling.", "The remaining notes are on the crystal's structure and ground state.", "A real form can lie above another if it is made at high pressure or temperature. DFT can also misrank two forms, as r²SCAN puts rutile above anatase, and hcp Co above bcc."], "caution": "The crystal's structure or ground state is in some doubt; see the notes after the results.", "values": {"has_imaginary_modes": false, "highest_frequency_cm-1": 217, "optical_frequencies_at_gamma_cm-1": [96, 101, 101, 131, 137, 137, 190, 193, 193], "frequencies_at_zone_boundary_cm-1": {"A": [46, 46, 72, 73, 87, 95, 113, 113, 172, 194, 194, 217], "R": [52, 86, 91, 94, 97, 116, 138, 141, 157, 159, 170, 199], "M": [66, 91, 91, 94, 115, 115, 134, 139, 159, 167, 183, 183], "Z": [66, 66, 95, 115, 115, 117, 146, 146, 146, 166, 166, 196], "X": [71, 71, 81, 81, 105, 126, 146, 152, 155, 162, 168, 174]}, "dispersion_cm-1": {"(ζ, 0, 0)": {"ζ = 0": [0, 0, 0, 96, 101, 101, 131, 137, 137, 190, 193, 193], "ζ = 1/8*": [21, 22, 41, 95, 100, 103, 133, 137, 138, 188, 190, 190], "ζ = 1/4*": [41, 43, 77, 92, 96, 111, 137, 138, 142, 183, 184, 184], "ζ = 3/8*": [59, 61, 87, 89, 99, 121, 143, 143, 149, 173, 175, 177], "ζ = 1/2": [71, 71, 81, 81, 105, 126, 146, 152, 155, 162, 168, 174]}, "(ζ, ζ, 0)": {"ζ = 0": [0, 0, 0, 96, 101, 101, 131, 137, 137, 190, 193, 193], "ζ = 1/8*": [27, 32, 59, 95, 101, 103, 134, 135, 142, 186, 188, 189], "ζ = 1/4*": [52, 60, 93, 99, 103, 109, 129, 139, 155, 177, 178, 184], "ζ = 3/8*": [66, 82, 91, 93, 110, 120, 133, 141, 158, 170, 178, 183], "ζ = 1/2": [66, 91, 91, 94, 115, 115, 134, 139, 159, 167, 183, 183]}, "(0, 0, ζ)": {"ζ = 0": [0, 0, 0, 96, 101, 101, 131, 137, 137, 190, 193, 193], "ζ = 1/8*": [25, 25, 43, 96, 104, 104, 133, 136, 136, 190, 190, 191], "ζ = 1/4*": [46, 46, 80, 97, 111, 111, 134, 134, 139, 184, 184, 194], "ζ = 3/8*": [60, 60, 96, 107, 115, 115, 139, 139, 144, 174, 174, 195], "ζ = 1/2": [66, 66, 95, 115, 115, 117, 146, 146, 146, 166, 166, 196]}}, "density_of_states": {"bin_width_cm-1": 20, "percent_of_modes": [0, 1, 6, 12, 17, 14, 11, 12, 13, 12, 2]}, "mean_frequency_cm-1": 124, "mean_frequency_by_element_cm-1": {"Pt": 104, "Cu": 141, "In": 146}, "debye_temperature_of_the_mean_frequency_K": 237, "widest_gap_cm-1": 0, "zero_point_energy_meV_per_atom": 23.0, "vibrational_free_energy_meV_per_atom": {"50 K": 22, "100 K": 17, "200 K": -8, "298 K": -44, "600 K": -199, "1000 K": -465}, "vibrational_entropy_J_per_K_mol_atoms": {"50 K": 5.3, "100 K": 15.7, "200 K": 30.6, "298 K": 40.0, "600 K": 57.2, "1000 K": 69.8}, "isochoric_heat_capacity_J_per_K_mol_atoms": {"50 K": 10.5, "100 K": 19.0, "200 K": 23.2, "298 K": 24.1, "600 K": 24.7, "1000 K": 24.9}, "isochoric_specific_heat_at_298_K_J_per_g_K": 0.17, "mean_on_site_force_constant_N_per_m": {"Pt": 142, "Cu": 78, "In": 159}, "rms_displacement_along_one_axis_at_298_K_Å": {"Pt": 0.075, "Cu": 0.088, "In": 0.074}, "rms_displacement_along_one_axis_at_0_K_Å": {"Pt": 0.031, "Cu": 0.045, "In": 0.034}, "rms_displacement_by_axis_at_298_K_Å": {"Pt": {"c": 0.08, "perpendicular to c": 0.072}, "Cu": {"c": 0.091, "perpendicular to c": 0.087}, "In": {"c": 0.067, "perpendicular to c": 0.077}}}, "structure": {"cell": {"a": 4.042, "c": 3.774}, "sites": [["Pt", "2e", 0, 0.5, 0.5], ["Cu", "1a", 0, 0, 0], ["In", "1c", 0.5, 0.5, 0]], "relaxed_in": "r²SCAN", "starting_structure": "a calculated one from the Materials Project"}, "ground_state": {"method": "r²SCAN", "program": "dft", "energy_above_hull_meV_per_atom": 9, "magnetic_order": "none"}, "notes_on_the_results": {"notes": ["The zone's boundary is listed only where a wave doubles the cell. The softest mode there has 65% of its kinetic energy on Pt and 35% on In. In moves furthest.", "The spectrum has no gap wider than 6 cm⁻¹.", "The remaining notes are on the crystal's structure and ground state.", "The crystal lies 9 meV per atom above another structure of this formula, one from OQMD in space group I4/mmm."]}, "run_times": {"this_property": ["r²SCAN single point (4 atoms, 2,304 k-points): 16 s on 4 vCPUs (AMD EPYC).", "r²SCAN single point, 19 runs: from 17 s (4 atoms, 2,304 k-points) to 76 s (16 atoms, 576 k-points) on 16 vCPUs (AMD EPYC), summing to 12 min.", "phonopy, phonon spectrum and thermal properties from given force constants (4 atoms): 2 s on 4 vCPUs (AMD EPYC).", "phonopy, phonon density of states from given force constants (4 atoms): 1 s on 4 vCPUs (AMD EPYC).", "phonopy, phonon dispersion from given force constants (4 atoms): 2 s on 4 vCPUs (AMD EPYC).", "Together these used 3.1 vCPU-hours."]}}